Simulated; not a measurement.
{"material": "amorphous SiO₂/largely crystalline HfO₂ with an oxide layer of 50% Ac and 50% P", "family": "dipole layers between amorphous silica and largely crystalline hafnia", "design": {"dopant": "P", "codopant": "Ac", "share": 50}, "added_cations_1e14_per_cm2": {"Ac": 3.63, "P": 3.63}, "method": "Learned potentials made this structure. NEP89 quenched the two films, and PET-MAD relaxed them, and then, with every mass set to 25 u, melted the middle of the stack at 5000 K, held it at 3200 K for 4.5 ps, cooled it to 1400 K in 9 ps and then to 100 K, and relaxed it. r²SCAN at 500 eV (PAW, Γ point, dipole correction) then relaxed it for up to 12 steps, towards 0.12 eV/Å. Atoms tagged 0 stayed where the potentials put them, and those tagged 2 moved as one body. The undoped stacks' and crystalline oxides' values were calculated beforehand in the DFT code, with the same PAW files. A threshold shift is the vacuum step of a blank, which is the same stack with a layer of HfO₂, less this stack's. In trials with P alone, no chain of bonds joined the silica to the hafnia in 3 of 16 cells. The shift of such a cell is that of two separate faces with the oxide between them, and not of a bonded gate stack.", "check_against_measurements": "This method missed its check: for six elements, differences between mean shifts were 0.32 V off, where 0.25 was allowed and predicting no change gives 0.44. That supports a large change's direction, and not its size. The other quantities are unchecked. No measured shift was compared for Ac. No measured shift was compared for P.", "limits": "There is no silicon channel, gate metal or fixed charge, and the layer was put at the interface by hand. The potentials have no explicit long-range electrostatics. PET-MAD's energies favour large dipoles more than r²SCAN's do, so it probably exaggerates differences between layers. The slab's free faces can set its gap. The melt's height is fixed by an assumed volume for each oxide, which the added thickness mostly repeats.", "note": "This is one small glass. Its step scatters from glass to glass by 0.6 to 1.2 V, depending on the layer, so only the mean of many is a prediction. A state's shares are as the DFT code divides it among the atoms, and another division would give other shares.", "zero_of_the_shifts": "The blank only adds HfO₂ to HfO₂, which should shift nothing, yet its vacuum step lies 0.26 ± 0.05 V from that of the stack with no layer, for an unknown cause. So the zero of these shifts is unsure by about that much, and those from the blank were mostly more negative than the measured ones.", "threshold_shift_of_all_cells_V": {"mean": -0.328, "standard_error": 0.091, "cells": 127, "mean_from_the_stack_with_no_layer": -0.067}, "r2SCAN": {"vacuum_step_hafnia_less_silica_eV": -2.087, "slab_gap_eV": 3.581, "highest_filled_state_shares": {"O": 0.95, "Si": 0.04, "Hf": 0.0, "Ac": 0.01, "P": 0.0}, "lowest_empty_state_shares": {"O": 0.39, "Si": 0.0, "Hf": 0.61, "Ac": 0.0, "P": 0.0}, "threshold_shift_V": 0.705, "largest_force_left_eV_per_angstrom": 0.919, "dopants": {"Ac": {"effective_coordination_number": 5.12, "oxygen_bond_angstrom": 2.516, "share_of_its_oxygens_on_Si": 0.5, "share_of_its_oxygens_on_Hf": 0.4}, "P": {"effective_coordination_number": 3.85, "oxygen_bond_angstrom": 1.538, "share_of_its_oxygens_on_Si": 0.07, "share_of_its_oxygens_on_Hf": 0.47}}, "Si_O_Si_bridges": 42, "oxygens_on_one_Si": 12, "O_O_bonds": 0}, "structure_from_the_learned_potentials": {"cell_angstrom": [10.5, 10.5, 30.0], "elements": "O O O O O O O O Si O Si O O O Si O Si O O Si O Si O O Si Si Si O O O Si O O O Si O Si O O O Si O O O O O O O O Si Si Si Si O Si O O O O Si O O Si O Si O Si O O O Si Si Hf O O Hf Hf O O O O Hf O O O O O Hf O Hf O O O O Hf O O Hf O Hf O Hf O O O O O O Hf O O O O Hf Hf Hf O Hf O O Hf O O O Hf O Hf O O O Hf Hf O O Hf O Hf O O O Hf O Hf O O O O O Ac P O O O O O O Ac O Ac O P P P O Ac O O O", "tags": "001010101101101100101000000111100101010101101000101000101111001110101011212122221212212111121121211212122211222212112122112122122122112111121211111111111111111111111111", "positions_angstrom": [[5.346, 7.885, 5.451], [6.791, 5.822, 5.852], [9.447, 7.676, 10.558], [0.037, 2.566, 6.667], [7.318, 6.924, 12.057], [3.437, 4.273, 8.086], [0.756, 5.731, 11.342], [1.665, 0.792, 5.699], [3.13, 8.778, 11.025], [6.45, 2.674, 9.56], [1.586, 2.216, 6.461], [7.383, 4.994, 9.95], [4.952, 0.644, 14.815], [2.336, 8.826, 7.198], [7.105, 1.194, 9.311], [1.816, 3.614, 9.907], [7.77, 0.373, 6.3], [4.191, 5.452, 5.828], [9.992, 9.222, 13.332], [1.474, 7.513, 7.674], [5.501, 4.325, 11.686], [8.383, 5.905, 6.121], [7.542, 0.557, 7.895], [5.347, 9.317, 7.648], [9.937, 8.491, 5.911], [5.214, 8.133, 8.762], [2.143, 9.734, 5.836], [4.339, 6.148, 13.688], [6.675, 8.063, 9.675], [3.99, 8.058, 9.838], [8.981, 2.171, 11.468], [5.153, 6.782, 7.847], [8.458, 3.424, 7.987], [5.015, 0.934, 12.088], [2.932, 2.97, 8.901], [3.21, 10.336, 10.598], [5.375, 6.476, 6.25], [5.819, 0.288, 9.791], [8.534, 5.994, 7.746], [1.615, 8.272, 11.372], [9.028, 3.075, 6.489], [7.749, 3.175, 11.839], [10.012, 4.802, 9.422], [8.937, 9.77, 6.001], [3.931, 8.669, 12.499], [9.098, 7.178, 5.375], [3.725, 9.862, 5.395], [1.899, 6.135, 6.894], [8.503, 1.301, 10.169], [8.52, 4.809, 8.857], [7.791, 7.932, 10.912], [2.922, 4.879, 6.655], [5.168, 9.394, 6.019], [10.449, 7.977, 7.366], [4.145, 0.868, 16.21], [0.84, 8.941, 5.132], [7.757, 9.438, 11.696], [10.3, 3.102, 11.385], [9.251, 1.071, 12.603], [0.526, 4.3, 10.555], [6.382, 10.398, 5.586], [2.355, 1.893, 7.848], [0.542, 7.212, 10.639], [3.946, 2.198, 9.87], [6.623, 3.774, 10.746], [8.192, 1.866, 5.792], [4.491, 0.86, 10.569], [2.261, 3.598, 5.863], [1.354, 7.148, 9.228], [8.988, 4.465, 5.637], [4.017, 7.671, 13.922], [8.74, 10.049, 12.888], [3.9, 2.412, 24.443], [9.765, 5.614, 19.82], [2.611, 4.165, 24.813], [5.364, 0.402, 19.292], [1.234, 4.164, 23.343], [0.112, 9.414, 23.046], [7.892, 5.907, 22.852], [7.886, 9.409, 22.852], [4.234, 4.072, 20.976], [3.896, 9.412, 24.443], [7.041, 9.823, 18.937], [5.365, 5.913, 23.045], [5.051, 7.662, 24.864], [9.618, 2.854, 19.981], [2.638, 9.412, 22.86], [5.557, 4.24, 19.34], [7.056, 4.262, 20.989], [7.903, 2.236, 20.733], [4.044, 9.374, 19.001], [7.856, 7.661, 24.804], [6.6, 0.575, 21.211], [1.549, 2.3, 19.212], [1.234, 7.665, 23.344], [1.401, 7.629, 21.215], [2.606, 0.662, 24.814], [2.853, 9.373, 20.702], [3.879, 7.728, 21.059], [3.902, 5.912, 24.441], [0.452, 1.633, 15.619], [6.485, 4.164, 23.338], [1.551, 4.144, 21.114], [10.297, 7.665, 24.868], [5.052, 4.163, 24.865], [2.608, 7.665, 24.816], [1.788, 5.948, 19.2], [9.701, 9.106, 16.22], [9.145, 9.412, 24.435], [2.642, 5.916, 22.859], [0.114, 2.414, 23.047], [5.361, 9.414, 23.048], [4.465, 5.907, 19.193], [9.147, 2.413, 24.436], [5.683, 10.082, 13.372], [0.52, 4.115, 19.222], [5.048, 0.663, 24.867], [2.888, 2.499, 20.762], [7.855, 0.665, 24.8], [10.295, 0.663, 24.864], [0.374, 7.442, 19.53], [5.373, 4.076, 17.211], [7.858, 4.165, 24.813], [6.757, 7.615, 21.187], [6.478, 0.664, 23.335], [7.889, 2.421, 22.852], [7.772, 9.37, 20.747], [0.117, 5.915, 23.052], [10.299, 4.162, 24.866], [1.485, 0.718, 21.254], [1.232, 0.664, 23.342], [9.146, 5.911, 24.438], [8.541, 2.213, 16.107], [9.125, 7.946, 20.355], [6.481, 7.664, 23.334], [3.957, 0.769, 20.714], [3.14, 5.935, 20.783], [5.353, 0.758, 17.301], [1.152, 9.411, 19.336], [2.64, 2.41, 22.861], [8.004, 6.108, 20.696], [5.362, 2.414, 23.047], [0.276, 0.778, 19.612], [9.102, 0.442, 20.648], [2.965, 4.778, 16.948], [2.944, 10.365, 16.404], [2.795, 7.989, 14.918], [7.152, 5.721, 18.716], [6.526, 5.392, 13.55], [7.139, 6.513, 17.32], [8.511, 7.365, 17.476], [0.496, 7.387, 17.414], [6.015, 7.531, 17.33], [7.21, 5.679, 16.096], [10.411, 3.488, 17.336], [5.398, 8.402, 14.45], [1.154, 9.88, 14.838], [3.634, 2.452, 16.234], [3.569, 7.361, 17.405], [3.863, 3.05, 18.699], [9.78, 7.571, 16.459], [9.975, 2.175, 16.648], [3.898, 3.636, 17.209], [9.857, 1.024, 17.768], [7.654, 0.022, 16.573], [7.571, 10.272, 14.064], [9.738, 6.726, 15.264], [6.498, 2.303, 19.307]]}, "structure_after_r2SCAN": {"cell_angstrom": [10.5, 10.5, 30.0], "elements": "O O O O O O O O Si O Si O O O Si O Si O O Si O Si O O Si Si Si O O O Si O O O Si O Si O O O Si O O O O O O O O Si Si Si Si O Si O O O O Si O O Si O Si O Si O O O Si Si Hf O O Hf Hf O O O O Hf O O O O O Hf O Hf O O O O Hf O O Hf O Hf O Hf O O O O O O Hf O O O O Hf Hf Hf O Hf O O Hf O O O Hf O Hf O O O Hf Hf O O Hf O Hf O O O Hf O Hf O O O O O Ac P O O O O O O Ac O Ac O P P P O Ac O O O", "tags": "001010101101101100101000000111100101010101101000101000101111001110101011212122221212212111121121211212122211222212112122112122122122112111121211111111111111111111111111", "positions_angstrom": [[5.346, 7.885, 5.451], [6.791, 5.822, 5.852], [9.485, 7.623, 10.489], [0.037, 2.566, 6.667], [7.374, 6.998, 12.033], [3.437, 4.273, 8.086], [0.799, 5.72, 11.334], [1.665, 0.792, 5.699], [3.16, 8.77, 11.069], [6.446, 2.657, 9.545], [1.586, 2.216, 6.461], [7.383, 4.983, 9.94], [4.694, 0.889, 14.813], [2.336, 8.826, 7.198], [7.131, 1.19, 9.322], [1.805, 3.573, 9.913], [7.77, 0.373, 6.3], [4.191, 5.452, 5.828], [9.732, 9.101, 13.254], [1.474, 7.513, 7.674], [5.483, 4.348, 11.643], [8.383, 5.905, 6.121], [7.542, 0.557, 7.895], [5.347, 9.317, 7.648], [9.937, 8.491, 5.911], [5.214, 8.133, 8.762], [2.143, 9.734, 5.836], [4.647, 6.309, 13.868], [6.692, 8.022, 9.596], [4.029, 8.06, 9.888], [8.98, 2.179, 11.48], [5.153, 6.782, 7.847], [8.458, 3.424, 7.987], [4.934, 1.098, 12.069], [2.932, 2.97, 8.901], [3.231, 10.326, 10.626], [5.375, 6.476, 6.25], [5.846, 0.275, 9.829], [8.534, 5.994, 7.746], [1.643, 8.257, 11.399], [9.028, 3.075, 6.489], [7.734, 3.174, 11.82], [10.007, 4.775, 9.441], [8.937, 9.77, 6.001], [3.934, 8.71, 12.582], [9.098, 7.178, 5.375], [3.725, 9.862, 5.395], [1.899, 6.135, 6.894], [8.552, 1.358, 10.132], [8.52, 4.809, 8.857], [7.818, 7.938, 10.826], [2.922, 4.879, 6.655], [5.168, 9.394, 6.019], [10.449, 7.977, 7.366], [3.818, 0.8, 16.156], [0.84, 8.941, 5.132], [7.832, 9.498, 11.4], [10.307, 3.113, 11.45], [9.201, 1.035, 12.592], [0.531, 4.285, 10.571], [6.382, 10.398, 5.586], [2.355, 1.893, 7.848], [0.568, 7.201, 10.63], [3.963, 2.187, 9.814], [6.601, 3.769, 10.723], [8.192, 1.866, 5.792], [4.498, 0.872, 10.539], [2.261, 3.598, 5.863], [1.396, 7.156, 9.227], [8.988, 4.465, 5.637], [4.018, 7.728, 14.082], [8.566, 10.028, 12.752], [3.428, 2.363, 24.443], [9.356, 5.534, 19.771], [2.139, 4.116, 24.813], [4.887, 0.499, 19.309], [0.762, 4.115, 23.344], [-0.36, 9.365, 23.047], [7.42, 5.858, 22.853], [7.414, 9.36, 22.852], [3.753, 3.981, 20.964], [3.424, 9.363, 24.444], [6.478, 9.778, 18.96], [4.893, 5.864, 23.046], [4.579, 7.613, 24.865], [9.244, 2.748, 19.972], [2.166, 9.363, 22.861], [5.074, 4.163, 19.405], [6.584, 4.22, 21.024], [7.519, 2.201, 20.727], [3.55, 9.433, 19.004], [7.384, 7.612, 24.805], [6.135, 0.564, 21.214], [1.094, 2.176, 19.211], [0.762, 7.616, 23.345], [0.848, 7.62, 21.24], [2.134, 0.613, 24.815], [2.362, 9.358, 20.706], [3.359, 7.711, 21.046], [3.43, 5.863, 24.441], [-0.013, 1.4, 15.717], [6.013, 4.114, 23.338], [1.114, 4.096, 21.042], [9.825, 7.616, 24.869], [4.58, 4.114, 24.866], [2.136, 7.616, 24.817], [1.388, 6.056, 19.2], [9.29, 8.877, 16.074], [8.673, 9.363, 24.436], [2.17, 5.867, 22.86], [-0.358, 2.365, 23.047], [4.889, 9.365, 23.048], [4.042, 5.867, 19.276], [8.675, 2.364, 24.437], [5.39, 10.262, 13.406], [0.163, 4.045, 19.03], [4.576, 0.614, 24.868], [2.389, 2.384, 20.779], [7.383, 0.616, 24.801], [9.823, 0.614, 24.865], [-0.095, 7.408, 19.496], [4.434, 4.1, 17.343], [7.386, 4.116, 24.814], [6.312, 7.54, 21.215], [6.006, 0.615, 23.336], [7.417, 2.372, 22.853], [7.258, 9.317, 20.725], [-0.355, 5.866, 23.052], [9.827, 4.112, 24.867], [0.996, 0.65, 21.264], [0.76, 0.615, 23.343], [8.674, 5.862, 24.439], [8.01, 1.876, 16.045], [8.595, 7.895, 20.226], [6.009, 7.615, 23.335], [3.505, 0.675, 20.848], [2.663, 5.887, 20.773], [4.962, 0.697, 17.298], [0.686, 9.356, 19.29], [2.168, 2.361, 22.862], [7.593, 6.041, 20.671], [4.89, 2.365, 23.048], [-0.242, 0.732, 19.605], [8.623, 0.356, 20.684], [1.929, 4.07, 17.69], [2.741, 10.16, 16.227], [2.623, 7.812, 14.886], [6.686, 5.623, 18.762], [6.734, 5.29, 13.489], [6.672, 6.333, 17.332], [8.011, 7.244, 17.389], [-0.016, 7.15, 17.347], [5.59, 7.391, 17.292], [6.713, 5.376, 16.215], [9.749, 3.25, 17.337], [5.131, 8.75, 14.765], [0.84, 9.756, 14.757], [3.033, 2.254, 16.362], [3.195, 7.528, 17.471], [3.572, 2.474, 18.872], [9.304, 7.362, 16.366], [9.406, 1.904, 16.652], [3.171, 3.261, 17.523], [9.283, 0.785, 17.809], [7.111, -0.367, 16.495], [7.314, 10.239, 13.838], [9.154, 6.457, 15.219], [6.162, 2.306, 19.283]]}, "run_times": ["melt and quench of 2 cells with the learned potential PET-MAD, 64 runs (168 atoms): 2,144 to 7,727 s each on 4 vCPUs (AMD EPYC, Intel Xeon).", "r²SCAN relaxation, 127 runs (168 atoms): 392 to 2,006 s each on 16 vCPUs (AMD EPYC, Intel Xeon).", "HSE06 single point, 4 runs (168 atoms): 931 to 1,715 s each on 16 vCPUs (AMD EPYC, Intel Xeon)."]}